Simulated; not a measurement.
{"formula": "La2SiO5", "space_group": "P2_1/c", "property": "core-level binding energy in X-ray photoemission", "of": {"line": "O 1s"}, "method": {"name": "HSE06 without the valence electrons' spin–orbit coupling, with a core electron taken out of one atom in a supercell of 64 atoms, and the valence electrons relaxed (ΔSCF)", "program": "dft", "known_error": "In our tests without moments, this calculation in HSE06 missed 25 measured lines of B to Ti by 0.45 eV on average, mostly on the low side."}, "notes": ["The hole leaves the supercell charged. The DFT code adds 0.57 eV for its periodic images, with the electrons' permittivity of 3.5 to 3.7 that it gives in r²SCAN.", "Counted from the valence band's top, an energy tells as much of that top as of the atom's charge, and a spectrum that is counted from the Fermi level would lie higher.", "The sites of O are numbered as the structure lists them, and a value without a site is the mean over its atoms.", "The energies are the calculation's own, with no measured line to set their scale. In the supercell, the DFT code's search for a lower state of the electrons was off. Satellites, vibrations and surfaces are left out.", "The remaining notes are on the crystal's structure and ground state.", "A crystal with this formula and space group has been made, but this one began from another, predicted structure, and needn't have the same arrangement of atoms.", "The gap in r²SCAN is typically 20 to 30% too narrow, by our tests."], "structure": {"cell": {"a": 4.28, "b": 10.501, "c": 10.494, "beta": 90.72}, "sites": [["La", "4e", 0.2398, 0.0626, 0.139], ["La", "4e", 0.2447, 0.7081, 0.0787], ["Si", "4e", 0.3325, 0.1359, 0.7004], ["O", "4e", 0.2322, 0.2476, 0.2987], ["O", "4e", 0.2336, 0.5137, 0.2216], ["O", "4e", 0.2471, 0.5973, 0.4821], ["O", "4e", 0.2617, 0.1863, 0.5557], ["O", "4e", 0.2928, 0.6339, 0.7675]], "relaxed_in": "r²SCAN", "starting_structure": "a calculated one from the Alexandria database"}, "values": {"binding_energy_from_the_valence_band_top_eV": 526.53, "binding_energy_from_the_valence_band_top_by_site_eV": {"O1": 526.83, "O2": 526.87, "O3": 525.72, "O4": 526.92, "O5": 526.29}, "counted_from": "the valence band's top"}, "ground_state": {"method": "r²SCAN", "program": "dft", "energy_above_hull_meV_per_atom": 66, "magnetic_order": "none"}, "notes_on_the_results": {"notes": ["The same calculation in plain r²SCAN gives a mean of 527.96 eV. Part of that difference is the core's own, and alike in all of the element's crystals.", "The remaining notes are on the crystal's structure and ground state.", "The crystal lies 66 meV per atom above another structure of this formula, one from the Materials Project in space group P2_1/c too but with its atoms arranged differently."]}, "run_times": {"this_property": ["HSE06 single point (32 atoms, 8 k-points): 22 s on 16 vCPUs (AMD EPYC).", "r²SCAN DFPT permittivity and Born charges with their ground state (32 atoms, 24 k-points, further k-points of its own for the field's response): 29 s on 16 vCPUs (AMD EPYC).", "pydefect, image-charge correction: 1 s on 4 vCPUs (AMD EPYC).", "HSE06 ΔSCF core-level binding energy from a ground state and a spin-polarised core-hole run, 5 runs (64 atoms, 4 k-points): 17 to 22 min each on 32 vCPUs, summing to 95 min.", "r²SCAN single point (32 atoms, 8 k-points): 13 s on 4 vCPUs (AMD EPYC).", "r²SCAN ΔSCF core-level binding energy from a ground state and a spin-polarised core-hole run, 5 runs (64 atoms, 4 k-points): 49 to 62 s each on 16 vCPUs (AMD EPYC), summing to 4.8 min.", "Together these used 52 vCPU-hours."]}}